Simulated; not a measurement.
{"formula": "Ni5Sb2", "space_group": "C2/m", "property": "surface energy and work function", "of": {"face": "(1 0 1)", "termination": "Ni5Sb2, with Ni5Sb2 at 2.08 Å beneath it as cut"}, "method": {"name": "r²SCAN on a slab", "program": "dft", "known_error": "In our r²SCAN tests, work functions were 0.2 eV too low on average and up to 0.7 (37 faces of 16 crystals), and five elements' mean surface energies within 21% of measurement; compounds' are untested."}, "notes": ["The slab has no spin, so any moment that Ni would take up at the face is left out.", "The surface stress is rough: in our test on one face of a metal, it went from 0.8 to 1.9 N/m with the mesh and the thickness.", "The cut breaks 24.6 Ni–Sb (2.55 to 2.83 Å) and 20.1 Ni–Ni (2.55 to 2.76 Å) bonds per nm², for the two new faces together.", "The slab is bare and stoichiometric. A learned potential (PET-OMat) chose its cut and starting positions, from which r²SCAN relaxed it, with its middle held. A reconstruction may have been missed, and no other thickness was tried.", "The values leave out spin–orbit coupling.", "The remaining notes are on the crystal's structure and ground state.", "A measured crystal that otherwise matches it is reported with a distortion to a lower symmetry, which the calculated one lacks."], "caution": "The crystal's structure or ground state is in some doubt; see the notes after the results.", "values": {"surface_energy_J_per_m2": 1.3, "work_function_eV": 4.71, "tensile_surface_stress_averaged_over_directions_N_per_m": 2.5, "outer_atoms_move_out_from_slab_middle_A": {"Sb": 0.17, "Ni": -0.1}}, "structure": {"cell": {"a": 12.844, "b": 5.397, "c": 6.078, "beta": 117.94}, "sites": [["Ni", "4g", 0, 0.249, 0], ["Ni", "4i", 0.1036, 0, 0.4039], ["Ni", "4i", 0.3735, 0, 0.1519], ["Ni", "8j", 0.23, 0.2492, 0.2566], ["Sb", "4i", 0.1261, 0, 0.8487], ["Sb", "4i", 0.3955, 0, 0.599]], "relaxed_in": "r²SCAN", "starting_structure": "a measured one from the Crystallography Open Database", "slab": {"atoms": 70, "thickness_A": 10.4, "surface_cell": {"a": 5.4, "b": 16.59, "gamma": 90.0}}}, "ground_state": {"method": "r²SCAN", "program": "dft", "energy_above_hull_meV_per_atom": 21, "magnetic_order": "none"}, "notes_on_the_results": {"notes": ["The remaining notes are on the crystal's structure and ground state.", "The crystal's relaxation began in space group C2 with 14 atoms in the primitive cell, and ended within 0.03 Å of the higher symmetry of space group C2/m.", "Learned potentials relaxed some other structures of this formula and put them higher, and DFT didn't calculate them, so one may still be lower."]}, "run_times": {"this_property": ["The learned potential PET-OMat, first guess at the structure, which DFT may not use (14 atoms): 8 s on 4 vCPUs (AMD EPYC).", "The learned potential PET-OMat, screening and relaxations of candidate slabs, 3 runs (at most 112 atoms): from 68 s (1 face) to 7.2 min (15 faces) on 16 vCPUs (AMD EPYC), summing to 9.7 min.", "r²SCAN relaxation in a fixed cell, 4 runs (cell with vacuum): from 27 s (28 atoms, 49 k-points, 4 steps) to 1.8 min (70 atoms, 21 k-points, 4 steps) on 16 vCPUs (AMD EPYC), summing to 4.1 min.", "r²SCAN single point, 8 runs: from 49 s (28 atoms, 121 k-points, cell with vacuum) to 2.6 min (70 atoms, 44 k-points, cell with vacuum) on 16 vCPUs (AMD EPYC), summing to 12 min.", "Together these used 6.8 vCPU-hours.", "These runs were for 4 cuts of its faces together."]}}